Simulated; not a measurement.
{"fragment": "OH", "formula": "HO", "face": "Rh(111)", "about": "Part of a network of reactions for the thermal atomic layer deposition of Rh on itself. The slab was cut from the crystal at rev-vdW-DF2's lattice (a = 3.811 Å), and is 6.6 Å thick, with its lowest 50% of atoms held. In rev-vdW-DF2's tests of this slab with Cl, CO and an adatom, a finer k-mesh than the energies' moved an energy of adsorption by up to 0.01 eV (0.6%), a wider cell (where the site was the same) by 0.04 eV (2.1%), and more held layers by 0.06 eV (3.0%), where the percentages are of those energies' mean size. The clean slab has no moment in rev-vdW-DF2, but r²SCAN+rVV10 has a magnetic state that is 3 meV an atom lower, which isn't used.", "method": "Plane-wave PAW DFT. rev-vdW-DF2 made the structures and vibrations, from starts that learned potentials proposed, and r²SCAN+rVV10, optB88-vdW and RPBE are single points on those structures. optB88-vdW is close kin to rev-vdW-DF2, so their agreement shows little, and RPBE has no dispersion, so it binds large fragments too weakly. A star marks what is adsorbed. Each fragment is alone in its cell on a clean face, where a film that grows is crowded and rough. Energies are electronic, with no zero-point energy unless they say so. The slab is Rh64, with its lowest 32 atoms held, in a cell of 1.01 nm² by 22.5 Å, with a dipole correction. Its k-mesh is 2×2 shifted for structures and 3×3 shifted for energies, which are extrapolated from a Gaussian smearing of 0.2 eV. Each energy had a search for lower electronic states. rev-vdW-DF2's also tested for a magnet, and the other methods have spin only where it found one. Free molecules and solids were relaxed in rev-vdW-DF2 too, in cells and meshes of their own, and each method has one cutoff for them and the slab. Atoms count as bonded within 1.22 times the sum of their covalent radii plus 0.1 Å, and hollows of different stacking aren't told apart. Wavenumbers are with the slab held still, so by the reduced mass the stretch of a bond to one of its atoms is too low, by up to about half where that atom is much the lighter.", "search": "The learned potential PET-MAD relaxed 32 starts, which were made by docking it at random sites. It then tried 16 changes to the lowest. Another learned potential relaxed 48 more starts. DFT relaxed 5 of the proposed structures.", "known_errors": ["Against 9 binding energies of H, O and small molecules on Ru, Rh and Ir, derived from measurements, the mean absolute error was 0.33 eV (29% of the mean size) in rev-vdW-DF2, 0.49 (43%) in r²SCAN+rVV10, 0.33 (29%) in optB88-vdW and 0.29 (25%) in RPBE. In rev-vdW-DF2, all of them were too strong. RPBE's error is mostly that of NH₃ and two alkanes, which it binds too weakly or not at all. In rev-vdW-DF2, 7 differences between them of over 0.2 eV (0.61 on average) were 25% off, and 100% had the right sign. So rev-vdW-DF2 missed our pass mark (0.2 eV and 25%, with differences under 50% off and 85% right in sign). Trends between faces are barely tested. No measured case had a halogen, a precursor or a large ligand, or was on Mo or a compound.", "A random 75 early fragments were searched again, about three times as hard and from another seed. In rev-vdW-DF2 that found a state over 0.1 eV lower (3% of a mean formation energy) in 6 of them, by at most 0.8 eV. The larger ones among them had had about 50 to 65 starts on PET-MAD, where later ones have 112."], "formation_energy_eV": {"reaction": "H2O(g) → OH* + 0.5 H2(g)", "rev-vdW-DF2": -0.02, "r²SCAN+rVV10": -0.18, "optB88-vdW": -0.05, "RPBE": 0.53, "range": "0.71 eV, 364% of their mean size (0.16 eV without RPBE)", "signs": "differ, but only by RPBE's"}, "in_rev-vdW-DF2": {"bonded": "O to 3 Rh", "bonds_to_the_slab_Å": {"O1–Rh(s)": [2.14, 2.15, 2.15]}, "own_bonds_Å": {"O1–H2": 0.97}, "bader_charge_e": -0.46, "bader_charges_e": {"O1": -1.04, "H2": 0.58}, "work_function_eV": {"clean": 5.43, "with_it": 4.97}, "d_band_centre_of_the_bonded_atoms_when_clean_eV": -1.77, "largest_move_of_a_slab_atom_Å": 0.06, "wavenumbers_cm-1": "210 221 386 481 484 3630", "poses_and_their_eV_above_it_on_the_structures_mesh": [["O to 3 Rh", 0.0], ["O to 2 Rh", 0.05], ["O to 3 Rh", 0.17]], "structure_Å": "O1 0.00 0.00 1.46; H2 -0.01 0.00 2.43; Rh(s) 0.01 -1.60 0.03; Rh(s) -1.38 0.80 0.04; Rh(s) 1.40 0.79 0.03"}, "run_times": ["a search for a fragment's poses with the learned potential PET-MAD (66 atoms): 67 s on 16 vCPUs (AMD EPYC).", "relaxations with a learned potential, and not DFT (66 atoms): 4 s on one shared H100.", "rev-vdW-DF2 relaxation of a slab, 6 runs (64 to 66 atoms): 27 to 113 s each on 16 vCPUs (AMD EPYC).", "rev-vdW-DF2 single point on a slab, with a search for lower electronic states, 4 runs (64 to 66 atoms): 21 to 272 s each on 16 vCPUs (AMD EPYC).", "r²SCAN+rVV10 single point on a slab, with a search for lower electronic states, 2 runs (64 to 66 atoms): 103 s each on 16 vCPUs (AMD EPYC).", "optB88-vdW single point on a slab, with a search for lower electronic states, 2 runs (64 to 66 atoms): 30 to 43 s each on 16 vCPUs (AMD EPYC).", "RPBE single point on a slab, with a search for lower electronic states, 2 runs (64 to 66 atoms): 26 to 29 s each on 16 vCPUs (AMD EPYC).", "rev-vdW-DF2 force constants of an adsorbate by finite differences in the DFT code (66 atoms): 118 s on 16 vCPUs (AMD EPYC)."]}